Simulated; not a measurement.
{"material": "amorphous SiO₂/largely crystalline HfO₂ with an oxide layer of 75% Dy and 25% Ti", "family": "dipole layers between amorphous silica and largely crystalline hafnia", "design": {"dopant": "Dy", "codopant": "Ti", "share": 25}, "added_cations_1e14_per_cm2": {"Dy": 5.44, "Ti": 1.81}, "method": "Learned potentials made this structure. NEP89 quenched the two films, and PET-MAD relaxed them, and then, with every mass set to 25 u, melted the middle of the stack at 5000 K, held it at 3200 K for 4.5 ps, cooled it to 1400 K in 9 ps and then to 100 K, and relaxed it. r²SCAN in our DFT code at 500 eV (PAW, Γ point, dipole correction) then relaxed it for up to 12 steps, towards 0.12 eV/Å. Atoms tagged 0 stayed where the potentials put them, and those tagged 2 moved as one body. The undoped stacks' and crystalline oxides' values were calculated beforehand in our DFT code, with the same PAW files. A threshold shift is the vacuum step of a blank, which is the same stack with a layer of HfO₂, less this stack's. The learned potential is poor for open 4f shells, so it melted Y in place of Dy, and only the DFT relaxation tells the two apart. There Dy is trivalent, with its 4f electrons held in the core, so their levels are left out of the gap.", "check_against_measurements": "This method missed its check: for six elements, differences between mean shifts were 0.32 V off, where 0.25 was allowed and predicting no change gives 0.44. That supports a large change's direction, and not its size. The other quantities are unchecked. Measured with Dy alone, in other stacks: about −0.25 V from a 1 nm cap, of which an unknown share reached the interface (Van Elshocht et al., Journal of Vacuum Science and Technology B 27, 209, 2009). Measured with Ti alone, in other stacks: about +0.25 V for 1 nm of its oxide (Maeng et al., Applied Physics Letters 96, 082905, 2010).", "limits": "There is no silicon channel, gate metal or fixed charge, and the layer was put at the interface by hand. The potentials have no explicit long-range electrostatics. PET-MAD's energies favour large dipoles more than r²SCAN's do, so it probably exaggerates differences between layers. The slab's free faces can set its gap. The melt's height is fixed by an assumed volume for each oxide, which the added thickness mostly repeats.", "note": "This is one small glass. Its step scatters from glass to glass by 0.6 to 1.2 V, depending on the layer, so only the mean of many is a prediction. A state's shares are as our DFT code divides it among the atoms, and another division would give other shares.", "caution": "Some of these results are doubtful; see the notes after them.", "zero_of_the_shifts": "The blank only adds HfO₂ to HfO₂, which should shift nothing, yet its vacuum step lies 0.26 ± 0.05 V from that of the stack with no layer, for an unknown cause. So the zero of these shifts is unsure by about that much, and those from the blank were mostly more negative than the measured ones. This layer's mean shift is negative from the blank and positive from the stack with no layer, so the calculation doesn't show which way it moves a threshold.", "threshold_shift_of_all_cells_V": {"mean": -0.188, "standard_error": 0.069, "cells": 127, "mean_from_the_stack_with_no_layer": 0.077}, "r2SCAN": {"vacuum_step_hafnia_less_silica_eV": 0.018, "slab_gap_eV": 2.834, "highest_filled_state_shares": {"O": 0.95, "Si": 0.0, "Hf": 0.05, "Dy": 0.0, "Ti": 0.0}, "lowest_empty_state_shares": {"O": 0.22, "Si": 0.01, "Hf": 0.03, "Dy": 0.01, "Ti": 0.73}, "threshold_shift_V": -1.644, "largest_force_left_eV_per_angstrom": 0.11, "dopants": {"Dy": {"effective_coordination_number": 5.41, "oxygen_bond_angstrom": 2.271, "share_of_its_oxygens_on_Si": 0.43, "share_of_its_oxygens_on_Hf": 0.5}, "Ti": {"effective_coordination_number": 3.84, "oxygen_bond_angstrom": 1.829, "share_of_its_oxygens_on_Si": 0.25, "share_of_its_oxygens_on_Hf": 0.5}}, "Si_O_Si_bridges": 40, "oxygens_on_one_Si": 16, "O_O_bonds": 0}, "structure_from_the_learned_potentials": {"cell_angstrom": [10.5, 10.5, 29.0], "elements": "O O O Si O Si Si Si O O O O O O Si O Si Si O O O O O O Si O Si O O Si Si Si O Si O O O Si Si O O O O O O O O Si O O O Si O Si O O O O O O Si O Si O Si O Si O Si O Si O O O O O O O Hf O O O O O O Hf Hf Hf O Hf O Hf O O Hf O O O O O O O O O O Hf O O Hf O O O O Hf O Hf Hf O O O O Hf O Hf O O Hf O O O Hf Hf O O Hf Hf Hf Hf O Hf Hf O O Hf O Dy Dy O Ti Dy O O O Ti O Dy O O Dy Dy O O O O O", "tags": "101000111111111001111000110001010101111100111011101011100000001001110000112112112122122211111222121211211222112211112222212112211111212222212221111111111111111111111", "positions_angstrom": [[4.844, 8.45, 11.034], [4.009, 0.845, 5.712], [9.813, 3.427, 12.333], [4.506, 9.771, 5.827], [3.148, 3.468, 6.179], [2.521, 4.906, 6.776], [0.374, 6.685, 11.365], [9.206, 2.937, 9.17], [3.703, 0.389, 10.268], [0.61, 5.205, 10.783], [0.928, 2.597, 18.107], [6.993, 6.795, 13.399], [0.607, 7.673, 10.106], [7.079, 6.948, 10.8], [2.674, 3.19, 13.21], [4.399, 2.02, 8.072], [7.486, 9.611, 6.018], [4.912, 1.173, 9.458], [5.02, 1.056, 15.488], [9.374, 0.809, 12.24], [4.659, 10.412, 12.783], [7.993, 0.663, 5.877], [10.472, 0.589, 6.262], [8.596, 8.468, 5.604], [3.972, 9.785, 11.429], [4.751, 5.776, 10.943], [9.773, 7.464, 6.16], [3.448, 8.718, 5.116], [9.188, 4.302, 8.29], [9.278, 9.747, 11.984], [3.411, 1.947, 6.775], [8.141, 3.194, 11.944], [0.634, 7.739, 5.271], [0.539, 3.656, 11.208], [2.069, 1.305, 7.433], [2.299, 9.027, 14.337], [1.761, 2.003, 13.682], [7.812, 6.283, 12.06], [1.592, 8.628, 12.922], [8.115, 2.96, 10.352], [2.666, 6.396, 6.068], [0.243, 10.16, 8.657], [9.373, 6.628, 12.009], [5.271, 2.476, 10.315], [2.938, 3.59, 16.636], [9.349, 5.873, 6.087], [5.921, 10.378, 9.335], [7.434, 8.243, 14.147], [9.18, 9.202, 10.4], [8.902, 1.745, 8.156], [2.137, 3.417, 11.587], [9.834, 4.478, 6.801], [1.431, 7.025, 12.561], [1.74, 2.476, 16.636], [0.173, 2.801, 9.895], [1.863, 9.152, 6.956], [10.144, 7.732, 7.737], [6.03, 9.548, 5.246], [9.42, 3.087, 5.996], [0.948, 4.583, 6.95], [9.185, 1.55, 6.555], [3.348, 5.159, 8.133], [5.511, 7.107, 10.397], [7.209, 9.273, 7.581], [2.166, 7.961, 5.842], [2.331, 0.95, 16.508], [10.223, 8.691, 9.173], [7.491, 4.695, 12.182], [1.078, 0.036, 7.317], [4.611, 9.432, 7.425], [5.838, 8.989, 8.379], [5.655, 7.423, 8.768], [6.199, 3.08, 17.787], [0.342, 7.634, 20.212], [1.688, 4.301, 23.832], [6.058, 0.986, 20.252], [10.335, 0.155, 15.646], [4.127, 0.792, 23.882], [9.77, 3.963, 18.481], [8.181, 2.08, 15.606], [1.723, 2.554, 21.875], [5.74, 4.265, 20.168], [1.687, 0.801, 23.828], [6.94, 7.795, 23.833], [0.7, 7.396, 15.891], [5.565, 4.295, 22.359], [0.317, 4.298, 22.356], [8.233, 6.044, 23.456], [0.416, 4.198, 20.18], [7.031, 2.727, 19.691], [9.94, 8.965, 17.524], [1.671, 6.017, 19.645], [8.638, 10.044, 19.363], [4.13, 4.294, 23.882], [5.564, 0.793, 22.36], [9.378, 0.797, 23.884], [8.182, 7.106, 18.569], [1.725, 9.546, 21.874], [8.567, 4.794, 16.844], [9.381, 4.296, 23.882], [8.245, 4.447, 19.72], [0.286, 5.688, 17.92], [9.696, 2.549, 22.066], [3.815, 9.022, 16.528], [6.125, 4.119, 15.095], [8.231, 9.544, 23.458], [9.701, 9.549, 22.068], [4.448, 2.544, 22.069], [6.662, 9.72, 19.607], [2.85, 4.31, 19.769], [6.975, 6.046, 21.873], [9.699, 6.046, 22.063], [5.937, 7.842, 20.192], [4.407, 0.502, 17.428], [2.505, 9.26, 11.769], [9.364, 7.054, 16.981], [8.23, 2.546, 23.459], [4.45, 9.543, 22.066], [6.976, 9.54, 21.875], [6.94, 4.298, 23.829], [1.689, 7.795, 23.826], [1.233, 9.378, 16.34], [1.726, 6.043, 21.87], [5.539, 1.483, 13.697], [3.112, 7.312, 20.044], [4.45, 6.044, 22.066], [0.314, 0.799, 22.359], [2.866, 6.197, 17.71], [3.642, 1.866, 18.768], [8.629, 2.252, 18.44], [0.173, 9.472, 19.489], [2.015, 2.438, 19.821], [9.381, 7.794, 23.879], [1.773, 9.343, 18.265], [0.317, 7.795, 22.354], [5.568, 7.793, 22.359], [2.981, 6.043, 23.455], [2.98, 2.545, 23.457], [4.13, 7.793, 23.883], [6.916, 6.082, 19.681], [2.981, 9.542, 23.457], [6.973, 2.544, 21.876], [6.937, 0.794, 23.829], [4.113, 7.719, 18.499], [0.589, 3.233, 15.734], [4.329, 4.282, 18.22], [1.786, 5.452, 15.926], [6.516, 0.08, 17.668], [7.314, 3.512, 16.315], [8.594, 0.4, 17.174], [4.224, 7.012, 14.567], [8.334, 7.823, 15.407], [4.619, 9.627, 18.889], [4.264, 8.742, 14.785], [5.483, 6.203, 18.241], [5.035, 5.207, 13.635], [6.105, 9.017, 14.634], [0.683, 0.829, 20.221], [10.126, 1.726, 14.192], [3.869, 4.076, 9.878], [8.062, 9.087, 12.9], [4.307, 2.924, 13.05], [7.256, 2.259, 12.897], [2.762, 4.65, 13.933], [0.101, 9.164, 12.761]]}, "structure_after_r2SCAN": {"cell_angstrom": [10.5, 10.5, 29.0], "elements": "O O O Si O Si Si Si O O O O O O Si O Si Si O O O O O O Si O Si O O Si Si Si O Si O O O Si Si O O O O O O O O Si O O O Si O Si O O O O O O Si O Si O Si O Si O Si O Si O O O O O O O Hf O O O O O O Hf Hf Hf O Hf O Hf O O Hf O O O O O O O O O O Hf O O Hf O O O O Hf O Hf Hf O O O O Hf O Hf O O Hf O O O Hf Hf O O Hf Hf Hf Hf O Hf Hf O O Hf O Dy Dy O Ti Dy O O O Ti O Dy O O Dy Dy O O O O O", "tags": "101000111111111001111000110001010101111100111011101011100000001001110000112112112122122211111222121211211222112211112222212112211111212222212221111111111111111111111", "positions_angstrom": [[4.822, 8.407, 11.018], [4.009, 0.845, 5.712], [9.898, 3.468, 12.198], [4.506, 9.771, 5.827], [3.148, 3.468, 6.179], [2.521, 4.906, 6.776], [0.421, 6.673, 11.276], [9.232, 2.934, 9.142], [3.678, 0.35, 10.119], [0.658, 5.215, 10.648], [1.149, 2.669, 17.753], [7.057, 6.811, 13.302], [0.644, 7.69, 10.045], [7.124, 6.951, 10.732], [2.773, 3.198, 12.979], [4.399, 2.02, 8.072], [7.486, 9.611, 6.018], [4.933, 1.144, 9.426], [5.215, 1.153, 15.265], [9.481, 0.832, 12.05], [4.65, 10.437, 12.61], [7.993, 0.663, 5.877], [10.472, 0.589, 6.262], [8.596, 8.468, 5.604], [3.939, 9.772, 11.309], [4.836, 5.74, 10.934], [9.773, 7.464, 6.16], [3.448, 8.718, 5.116], [9.188, 4.302, 8.29], [9.293, 9.774, 11.873], [3.411, 1.947, 6.775], [8.221, 3.211, 11.872], [0.634, 7.739, 5.271], [0.618, 3.668, 11.064], [2.069, 1.305, 7.433], [2.384, 9.078, 14.115], [1.886, 1.981, 13.404], [7.87, 6.277, 11.981], [1.592, 8.637, 12.767], [8.134, 2.977, 10.292], [2.666, 6.396, 6.068], [0.243, 10.16, 8.657], [9.428, 6.61, 11.932], [5.34, 2.409, 10.299], [3.15, 3.68, 16.281], [9.349, 5.873, 6.087], [5.947, 10.349, 9.345], [7.464, 8.283, 14.002], [9.145, 9.159, 10.322], [8.902, 1.745, 8.156], [2.231, 3.425, 11.357], [9.834, 4.478, 6.801], [1.485, 7.021, 12.459], [1.951, 2.57, 16.286], [0.222, 2.783, 9.786], [1.863, 9.152, 6.956], [10.144, 7.732, 7.737], [6.03, 9.548, 5.246], [9.42, 3.087, 5.996], [0.948, 4.583, 6.95], [9.185, 1.55, 6.555], [3.348, 5.159, 8.133], [5.544, 7.098, 10.383], [7.209, 9.273, 7.581], [2.166, 7.961, 5.842], [2.529, 1.038, 16.142], [10.222, 8.689, 9.146], [7.548, 4.696, 12.109], [1.078, 0.036, 7.317], [4.611, 9.432, 7.425], [5.838, 8.989, 8.379], [5.655, 7.423, 8.768], [6.418, 3.104, 17.482], [0.572, 7.696, 19.854], [1.894, 4.358, 23.476], [6.253, 1.046, 19.892], [10.483, 0.212, 15.388], [4.333, 0.849, 23.526], [9.99, 4.012, 18.118], [8.398, 2.157, 15.356], [1.929, 2.611, 21.519], [5.964, 4.304, 19.823], [1.893, 0.858, 23.472], [7.146, 7.852, 23.476], [0.854, 7.49, 15.608], [5.771, 4.352, 22.002], [0.522, 4.354, 22.0], [8.439, 6.101, 23.1], [0.63, 4.238, 19.817], [7.267, 2.77, 19.37], [10.132, 9.016, 17.262], [1.897, 6.086, 19.304], [8.803, 10.144, 19.049], [4.336, 4.351, 23.526], [5.77, 0.85, 22.003], [9.583, 0.854, 23.528], [8.43, 7.179, 18.318], [1.931, 9.602, 21.518], [8.745, 4.893, 16.522], [9.586, 4.353, 23.526], [8.474, 4.497, 19.365], [0.518, 5.737, 17.566], [9.902, 2.605, 21.71], [3.889, 9.034, 16.309], [6.255, 4.147, 14.853], [8.437, 9.6, 23.102], [9.907, 9.606, 21.712], [4.654, 2.6, 21.713], [6.845, 9.768, 19.279], [3.068, 4.372, 19.429], [7.181, 6.103, 21.517], [9.905, 6.103, 21.707], [6.109, 7.871, 19.816], [4.537, 0.542, 17.157], [2.452, 9.267, 11.574], [9.563, 7.105, 16.705], [8.436, 2.602, 23.103], [4.655, 9.6, 21.71], [7.182, 9.597, 21.519], [7.145, 4.355, 23.473], [1.895, 7.851, 23.47], [1.367, 9.477, 16.105], [1.932, 6.099, 21.514], [5.607, 1.492, 13.458], [3.326, 7.387, 19.728], [4.656, 6.1, 21.71], [0.52, 0.856, 22.003], [3.109, 6.271, 17.423], [3.839, 1.952, 18.427], [8.857, 2.299, 18.121], [0.338, 9.566, 19.216], [2.196, 2.522, 19.487], [9.587, 7.851, 23.522], [1.922, 9.623, 17.999], [0.522, 7.852, 21.998], [5.774, 7.85, 22.003], [3.186, 6.1, 23.098], [3.185, 2.602, 23.101], [4.335, 7.85, 23.526], [7.15, 6.108, 19.353], [3.187, 9.599, 23.1], [7.179, 2.601, 21.52], [7.142, 0.851, 23.473], [4.404, 7.736, 18.238], [0.78, 3.317, 15.403], [4.549, 4.312, 17.888], [2.036, 5.604, 15.621], [6.683, 0.058, 17.325], [7.502, 3.577, 16.032], [8.757, 0.433, 16.898], [4.124, 6.875, 14.531], [8.426, 7.957, 15.228], [4.794, 9.679, 18.598], [4.258, 8.634, 14.609], [5.75, 6.202, 17.885], [5.088, 5.197, 13.453], [6.067, 8.948, 14.448], [0.838, 0.938, 19.895], [10.255, 1.788, 13.997], [3.965, 4.052, 9.846], [8.035, 9.183, 12.769], [4.406, 2.978, 12.832], [7.366, 2.238, 12.79], [2.819, 4.674, 13.633], [0.082, 9.12, 12.654]]}, "notes_on_the_results": {"known_limit": "Where our DFT code holds a lanthanide's 4f shell in the core, it uses pslibrary's PAW files with an added f projector. That projector was set by agreement with VASP, so a repeat in VASP isn't wholly independent. "}, "run_times": ["melt and quench of 2 cells with the learned potential PET-MAD, 64 runs (165 atoms): 1,990 to 5,839 s each on 4 vCPUs (AMD EPYC, Intel Xeon).", "r²SCAN relaxation in our DFT code, 128 runs (165 atoms): 114 to 1,464 s each on 16 vCPUs (AMD EPYC, Intel Xeon).", "HSE06 single point in our DFT code, 4 runs (165 atoms): 517 to 882 s each on 16 vCPUs (AMD EPYC)."]}